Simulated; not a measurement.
{"formula": "Y3ZnSi3", "space_group": "Imm2", "property": "Bader charges", "method": {"name": "r²SCAN, with Bader's analysis of the density", "program": "our DFT code", "known_error": "In our tests on over 100 crystals, our DFT code's and VASP's mean charges of an element differed by 0.01 e in the median, and by about 0.3 e at most, in perchlorates, where our DFT code's match a calculation with all the electrons."}, "notes": ["Sites are numbered by element in the order of the structure's list, and are given only where an element's atoms differ by 0.05 e or more.", "A Bader charge is not an oxidation state: in a salt it's usually smaller, and in an alloy it also counts how the atoms share the space.", "Our own script averages the atoms' charges, and gives any maximum of the density on a bond between two like atoms of a non-metal or metalloid to those atoms.", "Electrons between the atoms, as in an electride, count as an atom's unless the density has a maximum there."], "caution": "The crystal's structure or ground state is in some doubt; see the notes after the results.", "values": {"mean_charges_e": {"Y": 1.56, "Zn": -0.7, "Si": -1.33}, "charges_of_unlike_sites_e": {"Y1": 1.5, "Y2": 1.55, "Y3": 1.63, "Si1": -1.36, "Si2": -1.55, "Si3": -1.06}, "mean_basin_volumes_Å3": {"Y": 16.8, "Zn": 19.2, "Si": 25.7}}, "structure": {"cell": {"a": 3.917, "b": 4.211, "c": 17.777}, "sites": [["Y", "2a", 0, 0, 0], ["Y", "2a", 0, 0, 0.3709], ["Y", "2b", 0, 0.5, 0.6811], ["Zn", "2b", 0, 0.5, 0.2516], ["Si", "2a", 0, 0, 0.5396], ["Si", "2a", 0, 0, 0.8283], ["Si", "2b", 0, 0.5, 0.12]], "relaxed_in": "r²SCAN", "starting_structure": "a calculated one from the Alexandria database"}, "ground_state": {"method": "r²SCAN", "program": "our DFT code", "energy_above_hull_meV_per_atom": 42, "magnetic_order": "ferromagnetic", "kind_of_order_is_decided_in_this_method": false}, "notes_on_the_results": {"notes": ["The remaining notes are on the crystal's structure and ground state.", "The magnetic order is undecided, since a rougher run with opposed spins, which are slight within the atomic spheres, ended near or below parallel spins and wasn't followed up. DFT often gives a metal weak moments that the real one lacks, so this one's may not be real."]}, "run_times": {"this_property": ["Our DFT code, r²SCAN single point with Bader charges (7 atoms, 640 k-points, spin-polarised): 32 s on 16 vCPUs (AMD EPYC)."]}}